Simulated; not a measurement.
{"material": "amorphous MgAl₂O₄", "defect": "Ti in place of Mg", "method": "These results are calculated by density functional theory, in the hybrid HSE06 unless a key names another functional. The film is modelled by 6 periodic cells, with no surface, which were chosen from 8 for a low energy and a wide gap. First the learned potential PET-MAD-S 1.6 quenched them from the melt at about 60 K/ps, with springs to keep hot anions from pairing. r²SCAN then aged each by keeping whichever of over 100 local disturbances lowered it, and r²SCAN+rVV10 relaxed it to zero stress. Plain r²SCAN then relaxed its atoms once more. Each site is a random Mg atom of a cell. The film only relaxes about the defect, and isn't melted or annealed with it, so an impurity that was there during growth may be bonded otherwise. Our plane-wave PAW DFT code relaxed each charge at fixed volume and spin, first in r²SCAN (500 eV) from distorted starts and from the neighbouring charges' structures, and then in HSE06 (450 eV) from the best of those, at the k-point (¼, ¼, ¼), with Γ too for the band edges. Spin–orbit coupling and zero-point motion are left out. Charged cells have Kumagai and Oba's correction, and vertical levels that of Gake et al., both in our own code, with the film's dielectric constants from perturbation theory in r²SCAN, at Γ in one to three of its cells.", "known_error": "In our tests, mostly on vacancies, H and main-group guests in oxides and nitrides, a site's thermodynamic level in HSE06 moved by 0.05 eV in VASP at the same structures (root mean square), by 0.2 in a cell four times as large, and by 0.2 with 60% more starts, which moved a mean of six sites by 0.1. Most hardly moved, and a few by 1 eV or more. Those starts moved HSE06's vertical levels by 0.4 eV, and formation energies in both HSE06 and r²SCAN by 0.2, apart from two sites in Si₃N₄. Where we compared them, HSE06's gaps of such cells lay from about 1.5 eV under measured ones (SiO₂ and AlN) to about 1 over (Nb₂O₅), so whether a level near an edge is in a real film's gap isn't settled.", "check_against_measurements": "In HSE06, eleven vertical levels in amorphous oxides were 0.9 eV from measured absorption, photoemission and detrapping energies (root mean square), which misses our bar of 0.6, though an absorption also has the attraction that these leave out. The error in a change was 1.2 eV, against 2.1 for predicting none. HSE06's thermodynamic levels in two silicate glasses failed against redox potentials in melts: under 80% of pairs were in order, and changes were worse than predicting none. A melt compensates each charge and these cells don't, and the errors follow the defect's charge, by about 1 eV for each unit.", "definitions": "A level is the Fermi level at which two relaxed charges are equal in energy, whatever barrier lies between them. A vertical level keeps the atoms of its first charge, and has no attraction between electron and hole. Each method's edges are its own highest filled and lowest empty levels of the same cell with nothing added. They can be tail states, and they and the film's own traps can lie on the miscoordinated atoms that a fast quench leaves. U is the level at which a charge gains an electron less that at which it loses one. It is given only at sites where every carrier is on or beside the defect, and the spin on the Ti changes in both steps with no bond between anions made or broken, so its mean needn't be the difference of the mean levels. A carrier counts as spread if under about half of it lies in a sphere of 15 atoms' volume. So small a cell can't hold a shallow, hydrogen-like state. A state with no unpaired electron is spin-restricted. Each method has its own state of each charge, which is the lowest that it found, except that one with a spread carrier has to be 0.7 eV lower to count, and one with a carrier trapped elsewhere 0.5 eV. Charges that weren't tried can be lower, as the film itself can trap further carriers. A bond is any contact within 0.45 Å of the covalent radii's sum that no third atom bridges at over 80°. Formation energies have the Fermi level at the method's own valence edge, and exchange atoms with ω-Ti and hcp Mg. They leave out what the glass itself gained, where undoing the defect shows a gain. If the Ti held all the change, its formal valence would be the charge plus 2. An atom's spin or share is that in its Voronoi cell.", "charges_tried": ["+2", "+1", "0", "−1"], "site": "3 of 6", "place_angstrom": [3.72, 7.47, 2.18], "bonds_of_the_Mg_that_was_there_in_r2scan": "O at 1.98, O at 1.99, O at 2.00, O at 2.18 Å", "the_host_cells_atoms_by_number_of_bonds_in_r2scan": {"Al": {"4": 21, "5": 7, "6": 2}, "Mg": {"4": 1, "5": 12, "6": 2}, "O": {"2": 1, "3": 33, "4": 24, "5": 2}}, "structure_before_relaxing_made_from_the_r2scan_host": {"lattice_angstrom": [[10.257, -0.256, -0.118], [-0.259, 10.876, 0.151], [-0.118, 0.155, 10.275]], "positions_angstrom": {"Al1": [0.08, 9.85, 8.34], "Al2": [6.68, 8.64, 2.42], "Al3": [3.93, 1.21, 4.32], "Al4": [9.48, 2.02, 6.4], "Al5": [6.28, 7.71, 5.24], "Al6": [9.36, 8.42, 5.81], "Al7": [4.27, 3.64, 5.58], "Al8": [3.64, 8.59, 7.14], "Al9": [1.14, 7.04, 7.9], "Al10": [1.78, 1.08, 2.44], "Al11": [5.8, 4.53, 0.41], "Al12": [5.27, 0.43, 6.73], "Al13": [1.16, 3.9, 8.46], "Al14": [3.77, 10.62, 1.13], "Al15": [3.07, 3.81, 2.87], "Al16": [6.64, 5.72, 3.09], "Al17": [9.56, 0.28, 4.12], "Al18": [2.87, 5.58, 10.23], "Al19": [6.79, 10.56, 4.98], "Al20": [8.69, 4.76, 9.25], "Al21": [5.14, 2.03, 1.68], "Al22": [5.71, 8.4, 9.66], "Al23": [9.44, 7.4, 2.66], "Al24": [7.99, 2.78, 1.18], "Al25": [7.28, 2.84, 4.12], "Al26": [9.57, 4.56, 3.01], "Al27": [2.18, 1.19, 9.65], "Al28": [8.18, 6.97, 7.84], "Al29": [7.14, -0.04, 0.46], "Al30": [7.73, 10.25, 8.13], "Mg31": [1.93, 0.37, 6.34], "Mg32": [9.62, 1.3, 9.29], "Mg33": [0.47, 7.15, 0.47], "Mg34": [3.81, 6.49, 5.07], "Mg35": [9.17, 4.87, 5.99], "Mg36": [2.66, 8.81, 10.04], "Mg37": [5.04, 6.29, 7.92], "Mg38": [1.63, 9.12, 3.28], "Mg39": [6.68, 3.42, 6.85], "Mg40": [9.62, 10.1, 1.17], "Mg41": [0.87, 3.24, 1.13], "Mg42": [4.36, 3.18, 8.61], "Mg43": [1.13, 6.76, 5.01], "Mg44": [1.37, 3.26, 5.03], "O45": [3.25, 1.27, 1.29], "O46": [4.48, 5.37, 9.58], "O47": [2.63, 7.43, 3.85], "O48": [1.04, 8.44, 9.01], "O49": [4.62, 4.54, 7.04], "O50": [3.19, 4.61, 4.5], "O51": [8.31, 3.09, 5.68], "O52": [8.67, 1.04, 7.57], "O53": [1.17, 0.63, 8.26], "O54": [7.57, 4.23, 0.18], "O55": [0.3, 1.49, 5.36], "O56": [2.46, 2.87, 9.02], "O57": [6.73, 2.59, 2.36], "O58": [9.47, 3.14, 2.0], "O59": [7.78, 7.21, 5.97], "O60": [6.44, 10.02, 9.43], "O61": [7.67, 7.18, 2.67], "O62": [0.44, 3.57, 6.93], "O63": [4.27, 2.52, 3.14], "O64": [5.5, 8.2, 1.16], "O65": [8.5, 9.8, 5.03], "O66": [2.54, 6.92, 0.66], "O67": [5.88, 3.38, 5.03], "O68": [8.71, 8.76, 7.62], "O69": [2.98, 9.26, 1.77], "O70": [1.73, 5.55, 8.79], "O71": [5.24, 2.89, 0.17], "O72": [3.17, 2.18, 5.63], "O73": [6.64, 7.19, 8.77], "O74": [5.64, 0.32, 1.32], "O75": [7.9, 4.92, 7.66], "O76": [9.32, 6.39, 9.23], "O77": [0.14, 8.65, 1.71], "O78": [5.43, 0.59, 4.91], "O79": [5.48, 1.95, 7.55], "O80": [5.45, 5.27, 1.91], "O81": [2.43, 11.02, 3.89], "O82": [-0.14, 8.08, 4.34], "O83": [3.36, -0.14, 9.6], "O84": [0.92, 1.26, 0.61], "O85": [2.45, 7.29, 6.71], "O86": [10.0, 3.5, 9.45], "O87": [0.29, 0.18, 2.87], "O88": [7.74, 9.83, 1.75], "O89": [5.58, 6.46, 4.23], "O90": [3.52, 10.31, 6.87], "O91": [0.55, 9.61, 6.58], "O92": [10.09, 6.56, 6.64], "O93": [2.58, 4.32, 1.26], "O94": [8.13, 1.36, 0.19], "O95": [7.96, 1.1, 4.1], "O96": [-0.27, 6.12, 2.09], "O97": [4.14, 8.21, 8.82], "O98": [6.49, 10.28, 6.78], "O99": [9.13, 10.2, 9.5], "O100": [7.89, 4.6, 3.61], "O101": [4.93, 7.65, 6.36], "O102": [0.27, 4.95, 4.59], "O103": [1.63, 2.76, 3.06], "O104": [6.18, 9.08, 4.08], "Ti105": [3.72, 7.47, 2.18]}}, "gap_in_hse06_ev": 5.14, "gap_in_r2scan_ev": 4.09, "levels": [{"charges": "+2/+1", "above_valence_edge_in_hse06_ev": 2.36, "below_conduction_edge_in_hse06_ev": 2.78, "above_valence_edge_in_r2scan_ev": 1.83}, {"charges": "+1/0", "above_valence_edge_in_hse06_ev": 4.29, "below_conduction_edge_in_hse06_ev": 0.85, "above_valence_edge_in_r2scan_ev": 3.53}, {"charges": "0/−1", "above_valence_edge_in_hse06_ev": 5.14, "below_conduction_edge_in_hse06_ev": 0.0, "above_valence_edge_in_r2scan_ev": 4.22}], "vertical_levels": [{"from_charge": "+2", "to_charge": "+1", "above_valence_edge_in_hse06_ev": 3.94, "below_conduction_edge_in_hse06_ev": 1.2}, {"from_charge": "+1", "to_charge": "+2", "above_valence_edge_in_hse06_ev": 0.87, "below_conduction_edge_in_hse06_ev": 4.27}, {"from_charge": "+1", "to_charge": "0", "above_valence_edge_in_hse06_ev": 5.63, "below_conduction_edge_in_hse06_ev": -0.49, "notes_on_hse06": ["Here it lies within the conduction band."]}, {"from_charge": "0", "to_charge": "+1", "above_valence_edge_in_hse06_ev": 2.85, "below_conduction_edge_in_hse06_ev": 2.28}, {"from_charge": "−1", "to_charge": "0", "above_valence_edge_in_hse06_ev": 2.87, "below_conduction_edge_in_hse06_ev": 2.27}], "u_by_charge_in_hse06_ev": {"+1": 1.93, "0": 0.84}, "states_in_hse06": [{"charge": "+2", "unpaired_electrons": 0, "lowest_of_the_charges_tried_at_fermi_levels": "below 2.36 eV", "formation_energy_in_r2scan_ev": -4.05, "correction_included_in_hse06_ev": 1.06, "bonds_of_the_added_Ti": "O at 1.79, O at 1.84, O at 1.85, O at 2.15, O at 2.51, O at 2.60 Å", "unpaired_electrons_tried_in_either_method": [0], "starts": {"HSE06": 1, "r²SCAN": 8}, "largest_force_ev_per_angstrom": 0.028, "relaxed_positions_of_atoms_that_moved_over_0.15_angstrom": {"Mg33": [0.24, 7.2, 0.4], "Mg34": [3.9, 6.25, 5.26], "Mg38": [1.47, 9.26, 3.33], "O47": [2.79, 7.22, 3.74], "O49": [4.46, 4.68, 6.91], "O66": [2.87, 6.89, 0.82], "O69": [3.19, 9.11, 2.01], "O79": [5.38, 2.04, 7.48], "O80": [5.44, 5.41, 1.83], "O83": [3.27, -0.28, 9.76], "O89": [5.48, 6.63, 4.04], "Ti105": [3.85, 7.41, 2.31]}}, {"charge": "+1", "unpaired_electrons": 1, "carriers": "on or beside the defect", "lowest_of_the_charges_tried_at_fermi_levels": "above 2.36 eV and below 4.29 eV", "formation_energy_in_r2scan_ev": -2.22, "correction_included_in_hse06_ev": 0.32, "bonds_of_the_added_Ti": "O at 1.88, O at 2.00, O at 2.01, O at 2.18, O at 2.54, O at 2.67 Å", "atoms_with_most_spin": [{"atom": "Ti105", "spin": 0.93}], "unpaired_electrons_tried_in_either_method": [1], "starts": {"HSE06": 2, "r²SCAN": 8}, "largest_force_ev_per_angstrom": 0.027, "relaxed_positions_of_atoms_that_moved_over_0.15_angstrom": {"Mg34": [3.86, 6.34, 5.21], "O47": [2.74, 7.32, 3.8], "O49": [4.52, 4.63, 6.96], "O69": [3.08, 9.13, 1.81], "Ti105": [3.84, 7.33, 2.26]}}, {"charge": "0", "unpaired_electrons": 2, "carriers": "on or beside the defect", "lowest_of_the_charges_tried_at_fermi_levels": "above 4.29 eV and below 5.14 eV", "formation_energy_in_r2scan_ev": 1.32, "bonds_of_the_added_Ti": "O at 2.10, O at 2.16, O at 2.20, O at 2.26, O at 2.44, O at 2.54 Å", "atoms_with_most_spin": [{"atom": "Ti105", "spin": 1.72}], "unpaired_electrons_tried_in_either_method": [0, 2], "starts": {"HSE06": 1, "r²SCAN": 12}, "largest_force_ev_per_angstrom": 0.043, "relaxed_positions_of_atoms_that_moved_over_0.15_angstrom": {"O69": [3.11, 9.15, 1.8], "Ti105": [3.97, 7.22, 2.29]}}, {"charge": "−1", "unpaired_electrons": 1, "carriers": "on or beside the defect", "lowest_of_the_charges_tried_at_fermi_levels": "above 5.14 eV", "formation_energy_in_r2scan_ev": 5.53, "correction_included_in_hse06_ev": 0.06, "bonds_of_the_added_Ti": "O at 1.94, O at 2.10, O at 2.23, O at 2.50, O at 2.52, O at 2.59, Al at 2.86 Å", "atoms_with_most_spin": [{"atom": "Ti105", "spin": 1.01}], "other_minima": [{"uncorrected_energy_over_this_in_hse06_ev": 0.22, "unpaired_electrons": 3}], "unpaired_electrons_tried_in_either_method": [1, 3], "starts": {"HSE06": 2, "r²SCAN": 15}, "largest_force_ev_per_angstrom": 0.025, "relaxed_positions_of_atoms_that_moved_over_0.15_angstrom": {"Al3": [4.06, 1.53, 4.49], "Al7": [4.18, 3.86, 5.84], "Al10": [1.93, 1.19, 2.84], "Al15": [2.95, 4.1, 2.61], "Al18": [2.74, 5.53, 10.17], "Al21": [4.98, 2.04, 1.76], "Al27": [2.02, 1.13, 9.43], "Mg31": [1.98, 0.28, 6.16], "Mg32": [9.47, 1.33, 9.23], "Mg34": [3.76, 6.63, 5.23], "Mg38": [1.6, 8.97, 3.19], "Mg41": [0.72, 3.05, 1.11], "Mg42": [4.38, 2.99, 8.68], "Mg43": [1.18, 6.52, 4.97], "Mg44": [1.44, 3.41, 5.13], "O45": [3.22, 1.19, 1.61], "O46": [4.41, 5.53, 9.69], "O49": [4.88, 4.46, 7.34], "O50": [2.86, 4.92, 5.38], "O53": [1.18, 0.53, 8.03], "O56": [2.43, 2.77, 8.83], "O61": [7.68, 7.27, 2.79], "O63": [4.16, 2.76, 3.18], "O67": [5.74, 3.47, 5.09], "O71": [5.1, 2.97, 0.28], "O72": [3.23, 2.35, 5.81], "O78": [5.54, 0.74, 4.96], "O79": [5.6, 1.85, 7.68], "O80": [5.55, 5.54, 1.85], "O81": [2.5, 11.23, 4.31], "O83": [3.21, -0.13, 9.72], "O84": [0.84, 1.23, 0.36], "O85": [2.51, 7.43, 6.75], "O87": [0.44, 0.23, 2.85], "O89": [5.48, 6.57, 4.21], "O93": [2.33, 4.06, 0.89], "O103": [1.59, 2.92, 3.1], "Ti105": [3.79, 6.83, 2.35]}}]}